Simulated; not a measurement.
{"formula": "C16H14CdN6S4", "space_group": "P-1", "property": "electric field gradients and quadrupole couplings", "method": {"name": "r²SCAN+rVV10", "program": "dft", "known_error": "In our tests on 74 crystals, 83 quadrupole couplings of various elements lay typically 10% from the measured ones, and within 25% four times in five, though small ones can be far off."}, "notes": ["The gradients are for atoms at rest. Vzz is the tensor's principal value of largest size. A coupling is the size of eQVzz/h, for the isotope's tabulated quadrupole moment Q (Stone, IAEA, INDC(NDS)-0833, 2021). A site's number counts its element's sites in the structure's order.", "Our tests had no ²H, and no ¹⁴N in a molecule. Where water or a CH₃, NH₃ or NH₄ group turns, a measured coupling is an average, and can be far smaller.", "The remaining notes are on the crystal's structure and ground state.", "The gap in r²SCAN+rVV10 is typically 20 to 30% too narrow, by our tests."], "caution": "Some of these results are doubtful; see the notes after them.", "structure": {"cell": {"a": 5.803, "b": 9.196, "c": 10.673, "alpha": 105.42, "beta": 104.74, "gamma": 103.31}, "sites": [["Cd", "1a", 0, 0, 0], ["C", "2i", 0.0127, 0.4043, 0.7828], ["C", "2i", 0.046, 0.8998, 0.6955], ["C", "2i", 0.1072, 0.5047, 0.2755], ["C", "2i", 0.3649, 0.8097, 0.306], ["C", "2i", 0.3641, 0.5681, 0.3522], ["C", "2i", 0.4226, 0.7979, 0.9815], ["C", "2i", 0.4929, 0.7229, 0.3652], ["C", "2i", 0.504, 0.5239, 0.5761], ["N", "2i", 0.0418, 0.0352, 0.2264], ["N", "2i", 0.1182, 0.7444, 0.2348], ["N", "2i", 0.2712, 0.8532, 0.0089], ["H", "2i", 0.0307, 0.817, 0.197], ["H", "2i", 0, 0.3854, 0.2626], ["H", "2i", 0.2109, 0.4453, 0.843], ["H", "2i", 0.3112, 0.4982, 0.5773], ["H", "2i", 0.3075, 0.2237, 0.5765], ["H", "2i", 0.4505, 0.931, 0.3136], ["H", "2i", 0.4004, 0.3485, 0.3713], ["S", "2i", 0.1607, 0.8091, 0.5877], ["S", "2i", 0.3707, 0.2839, 0.0568]], "relaxed_in": "r²SCAN+rVV10", "starting_structure": "a measured one from the Crystallography Open Database"}, "values": {"sites": {"Cd": {"Vzz_1e21_V_per_m2": 8.82, "asymmetry": 0.12}, "C1": {"Vzz_1e21_V_per_m2": -3.42, "asymmetry": 0.76}, "C2": {"Vzz_1e21_V_per_m2": -3.61, "asymmetry": 0.13}, "C3": {"Vzz_1e21_V_per_m2": 3.01, "asymmetry": 0.18}, "C4": {"Vzz_1e21_V_per_m2": -3.68, "asymmetry": 0.81}, "C5": {"Vzz_1e21_V_per_m2": 4.45, "asymmetry": 0.06}, "C6": {"Vzz_1e21_V_per_m2": -3.24, "asymmetry": 0.03}, "C7": {"Vzz_1e21_V_per_m2": 2.99, "asymmetry": 0.15}, "C8": {"Vzz_1e21_V_per_m2": -1.29, "asymmetry": 0.85}, "N1": {"Vzz_1e21_V_per_m2": -2.97, "asymmetry": 0.03, "Vzz_axis": "towards a neighbouring C", "isotope": "14N", "quadrupole_coupling_size_MHz": 1.47, "highest_NQR_line_MHz": 1.11}, "N2": {"Vzz_1e21_V_per_m2": 1.86, "asymmetry": 0.35, "Vzz_axis": "at 86° to the line to its nearest atom, an H", "isotope": "14N", "quadrupole_coupling_size_MHz": 0.917, "highest_NQR_line_MHz": 0.767}, "N3": {"Vzz_1e21_V_per_m2": -3.56, "asymmetry": 0.23, "Vzz_axis": "towards a neighbouring C", "isotope": "14N", "quadrupole_coupling_size_MHz": 1.76, "highest_NQR_line_MHz": 1.42}, "H1": {"Vzz_1e21_V_per_m2": 2.83, "asymmetry": 0.13, "isotope": "2H", "quadrupole_coupling_size_MHz": 0.196, "highest_NQR_line_MHz": 0.153}, "H2": {"Vzz_1e21_V_per_m2": 2.8, "asymmetry": 0.07, "isotope": "2H", "quadrupole_coupling_size_MHz": 0.193, "highest_NQR_line_MHz": 0.149}, "H3": {"Vzz_1e21_V_per_m2": 2.72, "asymmetry": 0.07, "isotope": "2H", "quadrupole_coupling_size_MHz": 0.188, "highest_NQR_line_MHz": 0.144}, "H4": {"Vzz_1e21_V_per_m2": 2.69, "asymmetry": 0.04, "isotope": "2H", "quadrupole_coupling_size_MHz": 0.186, "highest_NQR_line_MHz": 0.142}, "H5": {"Vzz_1e21_V_per_m2": 2.73, "asymmetry": 0.06, "isotope": "2H", "quadrupole_coupling_size_MHz": 0.188, "highest_NQR_line_MHz": 0.144}, "H6": {"Vzz_1e21_V_per_m2": 2.66, "asymmetry": 0.07, "isotope": "2H", "quadrupole_coupling_size_MHz": 0.184, "highest_NQR_line_MHz": 0.141}, "H7": {"Vzz_1e21_V_per_m2": 2.68, "asymmetry": 0.04, "isotope": "2H", "quadrupole_coupling_size_MHz": 0.185, "highest_NQR_line_MHz": 0.141}, "S1": {"Vzz_1e21_V_per_m2": 20.1, "asymmetry": 0.07, "isotope": "33S", "quadrupole_coupling_size_MHz": 33.7, "highest_NQR_line_MHz": 16.8}, "S2": {"Vzz_1e21_V_per_m2": 21.4, "asymmetry": 0.24, "isotope": "33S", "quadrupole_coupling_size_MHz": 35.8, "highest_NQR_line_MHz": 18.1}}}, "ground_state": {"method": "r²SCAN+rVV10", "program": "dft", "energy_above_hull_meV_per_atom": 215, "magnetic_order": "none"}, "notes_on_the_results": {"notes": ["By Löwdin's projections, N1's p orbital along the axis of Vzz holds 1.44 electrons, and the two across it 1.29 each on average; N2's p orbital along the axis of Vzz holds 1.19 electrons, and the two across it 1.35 each on average; N3's p orbital along the axis of Vzz holds 1.47 electrons, and the two across it 1.25 each on average. These counts move charge from anions to cations, so they compare only between sites with like neighbours, and to about 0.03 electron. In our tests such counts followed large changes of a gradient, but not always those of about 10%.", "Where the asymmetry is near 1, Vzz's sign and axis say little."]}, "run_times": {"this_property": ["r²SCAN+rVV10 single point with electric field gradients (41 atoms, 84 k-points): 19 s on 16 vCPUs (AMD EPYC).", "r²SCAN+rVV10 single point (41 atoms, 84 k-points): 42 s on 16 vCPUs (AMD EPYC).", "Together these used 16 vCPU-minutes."]}}